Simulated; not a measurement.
{"formula": "Ca6Ge2N", "space_group": "Fm-3m", "property": "band gap and magnetic moments under pressure", "method": {"name": "r²SCAN, from cells of slightly less and more volume with the shape and atoms relaxed, at 0 K", "program": "dft", "known_error": "In our tests of r²SCAN on nine mostly stiff crystals without moments, the gap's dE/d ln V was on average 1.0 eV from the measured one and its dE/dP 7 meV per GPa, though a soft crystal's error per GPa can be many times that, and those tests say nothing of a magnet's slopes."}, "notes": ["The remaining notes are on the crystal's structure and ground state.", "r²SCAN can choose the wrong magnetic order, or give one to a crystal that really has none."], "caution": "The crystal's structure or ground state is in some doubt; see the notes after the results.", "structure": {"cell": {"a": 9.628}, "sites": [["Ca", "24e", 0.241, 0, 0], ["Ge", "8c", 0.25, 0.25, 0.25], ["N", "4a", 0, 0, 0]], "relaxed_in": "r²SCAN", "starting_structure": "a calculated one from the Alexandria database"}, "values": {"gap_slope_with_pressure_meV_per_GPa": null, "gap_slope_with_log_volume_eV": null, "least_direct_gap_slope_with_log_volume_eV": null, "log_moment_slope_with_log_volume": 0.14, "hydrostatic_bulk_modulus_GPa": 41.6}, "ground_state": {"method": "r²SCAN", "program": "dft", "energy_above_hull_meV_per_atom": 30, "band_gap_eV": 0.06, "magnetic_order": "ferromagnetic", "kind_of_order_is_decided_in_this_method": false}, "notes_on_the_results": {"notes": ["With 1% less and more volume (steps of 0.01 in ln V), and the shape and atoms relaxed, in the same magnetic order, the pressure changes by +0.42 and −0.41 GPa, which is a bulk modulus of 41.6 GPa.", "The r²SCAN gap falls under 0.05 eV, which counts as none, when stretched, so no slope is given. From the squeezed cell to the stretched one, the conduction bands begin 0.069, 0.058 and 0.047 eV above the top of the valence bands.", "The integral of the spin density's size, which is 0.12 μB per atom, changes by −0.14% when squeezed and by +0.14% when stretched, so d ln m/d ln V is 0.14. The net moment doesn't change.", "The remaining notes are on the crystal's structure and ground state.", "The crystal lies 30 meV per atom above another structure of this formula, one from Alexandria in space group P2_1/c.", "In r²SCAN, a gap as narrow as this crystal's is often half the real one, or less."]}, "run_times": {"this_property": ["r²SCAN relaxation in a fixed cell, 3 runs (9 atoms, 432 k-points, spin-polarised): from 8 s (1 step) to 21 s (3 steps) on 16 vCPUs (Intel Xeon), summing to 42 s.", "r²SCAN single point with band energies, 2 runs (9 atoms, 432 k-points, bands at 45 k-points, spin-polarised): 11 to 15 s each on 16 vCPUs (Intel Xeon).", "Together these used 18 vCPU-minutes."]}}